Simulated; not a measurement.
{"material": "amorphous SiO₂/largely crystalline HfO₂ with an oxide layer of 75% Rb and 25% Ga", "family": "dipole layers between amorphous silica and largely crystalline hafnia", "design": {"dopant": "Ga", "codopant": "Rb", "share": 75}, "added_cations_1e14_per_cm2": {"Ga": 1.81, "Rb": 5.44}, "method": "Learned potentials made this structure. NEP89 quenched the two films, and PET-MAD relaxed them, and then, with every mass set to 25 u, melted the middle of the stack at 5000 K, held it at 3200 K for 4.5 ps, cooled it to 1400 K in 9 ps and then to 100 K, and relaxed it. r²SCAN at 500 eV (PAW, Γ point, dipole correction) then relaxed it for up to 12 steps, towards 0.12 eV/Å. Atoms tagged 0 stayed where the potentials put them, and those tagged 2 moved as one body. The undoped stacks' and crystalline oxides' values were calculated beforehand in the DFT code, with the same PAW files. A threshold shift is the vacuum step of a blank, which is the same stack with a layer of HfO₂, less this stack's.", "check_against_measurements": "This method missed its check: for six elements, differences between mean shifts were 0.32 V off, where 0.25 was allowed and predicting no change gives 0.44. That supports a large change's direction, and not its size. The other quantities are unchecked. No measured shift was compared for Ga. No measured shift was compared for Rb.", "limits": "There is no silicon channel, gate metal or fixed charge, and the layer was put at the interface by hand. The potentials have no explicit long-range electrostatics. PET-MAD's energies favour large dipoles more than r²SCAN's do, so it probably exaggerates differences between layers. The slab's free faces can set its gap. The melt's height is fixed by an assumed volume for each oxide, which the added thickness mostly repeats.", "note": "This is one small glass. Its step scatters from glass to glass by 0.6 to 1.2 V, depending on the layer, so only the mean of many is a prediction. A state's shares are as the DFT code divides it among the atoms, and another division would give other shares.", "zero_of_the_shifts": "The blank only adds HfO₂ to HfO₂, which should shift nothing, yet its vacuum step lies 0.26 ± 0.05 V from that of the stack with no layer, for an unknown cause. So the zero of these shifts is unsure by about that much, and those from the blank were mostly more negative than the measured ones.", "threshold_shift_of_all_cells_V": {"mean": -1.394, "standard_error": 0.114, "cells": 125, "mean_from_the_stack_with_no_layer": -1.127}, "r2SCAN": {"vacuum_step_hafnia_less_silica_eV": -1.054, "slab_gap_eV": 3.256, "highest_filled_state_shares": {"Si": 0.0, "O": 0.92, "Hf": 0.06, "Rb": 0.02, "Ga": 0.0}, "lowest_empty_state_shares": {"Si": 0.01, "O": 0.44, "Hf": 0.48, "Rb": 0.06, "Ga": 0.01}, "threshold_shift_V": -0.342, "largest_force_left_eV_per_angstrom": 0.08, "dopants": {"Ga": {"effective_coordination_number": 4.3, "oxygen_bond_angstrom": 1.887, "share_of_its_oxygens_on_Si": 0.25, "share_of_its_oxygens_on_Hf": 0.75}, "Rb": {"effective_coordination_number": 5.83, "oxygen_bond_angstrom": 2.951, "share_of_its_oxygens_on_Si": 0.57, "share_of_its_oxygens_on_Hf": 0.43}}, "Si_O_Si_bridges": 46, "oxygens_on_one_Si": 4, "O_O_bonds": 0}, "structure_from_the_learned_potentials": {"cell_angstrom": [10.5, 10.5, 29.0], "elements": "Si O O Si O O O O O O O O O O Si O O O O Si O Si O Si O O O Si O O Si O Si Si O O O O O Si O O Si Si Si Si Si O O O O O O Si Si O O O Si Si Si Si O O O O O O Si Si O O O O Hf O O Hf Hf O O Hf O O O O O Hf Hf O O Hf Hf O O Hf O O O O O Hf O O O Hf Hf Hf O O Hf O O O Hf O O O O O O O O Hf O Hf Hf Hf Hf O O O O O O O O Hf Hf Hf Hf O O O O Rb O Rb Ga Rb O Rb Rb O Rb O O Ga", "tags": "10011111001101001000000010101101100110010001010000011001001111001111100122122122222111111222112121112121222112121222112211221121211122121222111111111111111111", "positions_angstrom": [[5.385, 5.014, 9.859], [6.033, 1.217, 6.278], [3.886, 8.082, 8.594], [2.439, 4.118, 13.159], [1.282, 1.196, 12.136], [0.213, 6.654, 11.754], [10.345, 0.404, 9.782], [6.924, 4.773, 10.41], [4.447, 2.524, 8.004], [1.002, 2.716, 5.241], [3.397, 2.924, 12.574], [4.793, 1.214, 11.386], [8.086, 0.843, 7.964], [1.446, 7.792, 9.692], [3.244, 1.565, 8.534], [6.092, 9.52, 7.81], [1.279, 4.312, 12.003], [9.304, 9.105, 8.013], [6.905, 5.936, 6.006], [1.547, 9.244, 5.845], [5.449, 5.414, 8.257], [9.769, 4.477, 8.474], [0.288, 3.91, 7.373], [2.596, 6.413, 5.968], [6.737, 10.397, 12.331], [10.462, 9.365, 5.566], [7.952, 10.164, 10.165], [6.982, 0.121, 6.98], [3.479, 5.392, 13.035], [4.639, 3.684, 10.37], [2.14, 1.703, 5.856], [9.138, 4.417, 11.664], [4.08, 6.634, 12.181], [4.805, 9.402, 8.781], [7.857, 9.764, 5.912], [8.85, 3.368, 9.229], [2.752, 7.588, 11.953], [8.753, 5.523, 7.783], [1.642, 5.239, 5.37], [3.847, 2.472, 11.113], [5.622, 3.816, 6.105], [9.032, 7.354, 5.949], [8.516, 5.862, 6.219], [7.875, 0.638, 11.484], [4.952, 2.414, 6.454], [0.258, 0.275, 11.44], [9.152, 8.893, 6.377], [4.192, 6.049, 5.948], [2.104, 0.169, 5.304], [2.278, 7.878, 5.263], [9.487, 4.816, 5.358], [2.769, 2.011, 9.989], [0.567, 9.17, 11.716], [5.515, 5.344, 6.621], [2.284, 7.912, 8.345], [5.146, 9.396, 10.409], [2.138, 6.531, 7.523], [2.01, 1.713, 7.492], [9.024, 10.414, 8.956], [1.293, 7.816, 11.29], [0.102, 5.09, 11.281], [8.091, 3.656, 10.631], [3.814, 0.082, 8.372], [1.738, 9.137, 7.448], [0.162, 5.126, 9.665], [9.289, 0.484, 12.218], [4.702, 6.216, 10.708], [4.461, 9.684, 13.195], [5.171, 10.218, 11.859], [0.465, 4.179, 5.783], [3.65, 2.209, 5.506], [5.307, 7.223, 13.026], [7.238, 10.146, 23.692], [1.99, 3.135, 23.71], [7.351, 8.195, 19.635], [1.99, 10.14, 23.698], [4.434, 6.632, 23.759], [2.209, 8.594, 19.639], [5.863, 3.135, 22.218], [9.678, 3.139, 23.756], [7.238, 3.142, 23.686], [0.618, 10.14, 22.226], [9.679, 6.642, 23.75], [0.681, 3.094, 20.185], [0.995, 8.322, 18.028], [9.127, 8.663, 18.939], [3.825, 8.399, 18.369], [4.73, 10.222, 18.174], [6.871, 4.883, 19.468], [1.99, 6.642, 23.708], [4.434, 3.13, 23.754], [0.62, 3.141, 22.235], [2.035, 4.842, 19.578], [8.143, 3.454, 18.771], [10.003, 4.89, 21.941], [6.841, 0.366, 15.865], [2.026, 8.388, 21.746], [0.847, 1.588, 17.949], [3.212, 5.82, 18.371], [7.034, 8.803, 14.878], [7.275, 8.389, 21.741], [10.065, 6.842, 18.418], [10.001, 8.391, 21.935], [1.029, 6.725, 20.099], [2.029, 4.892, 21.753], [8.533, 8.39, 23.323], [3.282, 1.382, 23.331], [7.215, 1.529, 19.498], [3.498, 10.253, 19.953], [7.276, 4.898, 21.737], [2.323, 1.385, 19.502], [4.433, 10.132, 23.756], [8.407, 6.289, 19.451], [9.679, 10.14, 23.749], [8.529, 1.39, 23.32], [7.273, 1.391, 21.735], [3.13, 3.21, 19.497], [5.92, 6.692, 20.072], [10.002, 1.393, 21.936], [4.746, 1.383, 21.935], [0.936, 10.166, 19.938], [0.57, 10.151, 16.033], [4.752, 4.886, 21.944], [3.282, 8.382, 23.332], [9.068, 1.114, 18.983], [4.818, 6.796, 17.598], [8.53, 4.89, 23.323], [10.343, 10.16, 17.756], [5.864, 10.136, 22.224], [0.393, 4.838, 18.242], [4.982, 9.996, 16.075], [8.478, 10.031, 16.726], [2.026, 1.395, 21.747], [4.75, 8.384, 21.941], [6.304, 1.103, 17.758], [7.24, 6.641, 23.702], [6.041, 3.109, 20.132], [0.62, 6.641, 22.232], [5.869, 6.636, 22.229], [3.285, 4.883, 23.337], [10.064, 2.94, 18.627], [9.234, 7.01, 16.599], [6.325, 10.09, 19.914], [5.982, 5.163, 17.735], [6.536, 8.116, 17.751], [2.684, 0.792, 14.647], [4.539, 7.155, 15.709], [1.48, 7.606, 15.291], [5.208, 8.465, 14.532], [6.22, 4.47, 14.263], [3.395, 1.045, 17.809], [7.809, 7.674, 11.796], [10.068, 2.086, 14.368], [7.13, 1.93, 14.897], [3.85, 3.433, 16.75], [1.941, 3.816, 14.605], [7.585, 2.232, 11.208], [7.935, 8.246, 16.408]]}, "structure_after_r2SCAN": {"cell_angstrom": [10.5, 10.5, 29.0], "elements": "Si O O Si O O O O O O O O O O Si O O O O Si O Si O Si O O O Si O O Si O Si Si O O O O O Si O O Si Si Si Si Si O O O O O O Si Si O O O Si Si Si Si O O O O O O Si Si O O O O Hf O O Hf Hf O O Hf O O O O O Hf Hf O O Hf Hf O O Hf O O O O O Hf O O O Hf Hf Hf O O Hf O O O Hf O O O O O O O O Hf O Hf Hf Hf Hf O O O O O O O O Hf Hf Hf Hf O O O O Rb O Rb Ga Rb O Rb Rb O Rb O O Ga", "tags": "10011111001101001000000010101101100110010001010000011001001111001111100122122122222111111222112121112121222112121222112211221121211122121222111111111111111111", "positions_angstrom": [[5.4, 5.055, 9.856], [6.033, 1.217, 6.278], [3.886, 8.082, 8.594], [2.476, 4.228, 13.046], [1.053, 1.428, 12.083], [0.15, 6.771, 11.721], [10.288, 0.378, 9.807], [6.917, 4.712, 10.408], [4.447, 2.524, 8.004], [1.002, 2.716, 5.241], [3.331, 2.928, 12.521], [4.839, 1.343, 11.174], [8.086, 0.843, 7.964], [1.424, 7.842, 9.68], [3.244, 1.565, 8.534], [6.092, 9.52, 7.81], [1.41, 4.521, 11.827], [9.304, 9.105, 8.013], [6.905, 5.936, 6.006], [1.547, 9.244, 5.845], [5.449, 5.414, 8.257], [9.769, 4.477, 8.474], [0.288, 3.91, 7.373], [2.596, 6.413, 5.968], [6.628, 10.503, 12.311], [10.462, 9.365, 5.566], [7.884, 10.163, 10.152], [6.982, 0.121, 6.98], [3.652, 5.382, 12.967], [4.506, 3.814, 10.316], [2.14, 1.703, 5.856], [9.191, 4.47, 11.65], [4.134, 6.688, 12.135], [4.805, 9.402, 8.781], [7.857, 9.764, 5.912], [8.889, 3.36, 9.244], [2.739, 7.535, 11.923], [8.753, 5.523, 7.783], [1.642, 5.239, 5.37], [3.803, 2.558, 11.045], [5.622, 3.816, 6.105], [9.032, 7.354, 5.949], [8.516, 5.862, 6.219], [7.846, 0.627, 11.484], [4.952, 2.414, 6.454], [0.194, 0.316, 11.456], [9.152, 8.893, 6.377], [4.192, 6.049, 5.948], [2.104, 0.169, 5.304], [2.278, 7.878, 5.263], [9.487, 4.816, 5.358], [2.713, 2.033, 9.963], [0.742, 9.282, 11.761], [5.515, 5.344, 6.621], [2.284, 7.912, 8.345], [5.139, 9.428, 10.382], [2.138, 6.531, 7.523], [2.01, 1.713, 7.492], [8.984, 10.398, 8.965], [1.306, 7.874, 11.275], [0.115, 5.204, 11.226], [8.136, 3.665, 10.646], [3.814, 0.082, 8.372], [1.738, 9.137, 7.448], [0.139, 5.222, 9.616], [9.215, 0.296, 12.244], [4.814, 6.315, 10.681], [4.221, 9.889, 12.984], [5.097, 10.356, 11.739], [0.465, 4.179, 5.783], [3.65, 2.209, 5.506], [5.279, 7.429, 12.957], [6.929, 10.546, 23.254], [1.681, 3.535, 23.272], [7.1, 8.583, 19.231], [1.681, 10.54, 23.259], [4.124, 7.032, 23.32], [1.926, 8.973, 19.221], [5.553, 3.535, 21.78], [9.368, 3.539, 23.318], [6.928, 3.542, 23.248], [0.308, 10.54, 21.788], [9.37, 7.042, 23.311], [0.341, 3.49, 19.733], [0.729, 8.674, 17.616], [8.86, 9.042, 18.497], [3.56, 8.79, 18.014], [4.478, 10.603, 17.812], [6.648, 5.27, 19.061], [1.681, 7.042, 23.27], [4.124, 3.53, 23.315], [0.31, 3.541, 21.797], [1.73, 5.209, 19.169], [7.881, 3.846, 18.307], [9.694, 5.29, 21.502], [6.605, 0.724, 15.481], [1.717, 8.788, 21.308], [0.579, 1.968, 17.497], [2.971, 6.192, 18.061], [6.806, 9.12, 14.587], [6.965, 8.789, 21.303], [9.808, 7.206, 18.006], [9.692, 8.791, 21.496], [0.728, 7.106, 19.677], [1.72, 5.292, 21.315], [8.223, 8.79, 22.885], [2.973, 1.782, 22.893], [6.956, 1.939, 19.067], [3.203, 10.649, 19.566], [6.967, 5.298, 21.299], [2.032, 1.766, 19.076], [4.124, 10.532, 23.318], [8.159, 6.695, 19.08], [9.37, 10.54, 23.311], [8.22, 1.79, 22.882], [6.964, 1.791, 21.296], [2.825, 3.587, 19.114], [5.633, 7.083, 19.619], [9.692, 1.793, 21.498], [4.437, 1.783, 21.496], [0.646, 10.554, 19.493], [0.273, 10.465, 15.644], [4.442, 5.286, 21.505], [2.973, 8.782, 22.894], [8.806, 1.523, 18.568], [4.563, 7.165, 17.324], [8.22, 5.29, 22.885], [10.078, 10.538, 17.373], [5.554, 10.536, 21.785], [0.127, 5.236, 17.785], [4.744, 10.326, 15.732], [8.223, 10.433, 16.369], [1.717, 1.795, 21.308], [4.441, 8.784, 21.502], [6.035, 1.5, 17.345], [6.93, 7.041, 23.264], [5.776, 3.516, 19.692], [0.311, 7.041, 21.793], [5.559, 7.036, 21.79], [2.976, 5.283, 22.898], [9.798, 3.327, 18.128], [8.94, 7.319, 16.197], [6.047, 10.494, 19.496], [5.792, 5.56, 17.315], [6.272, 8.522, 17.384], [2.474, 1.046, 14.513], [4.201, 7.5, 15.461], [1.275, 7.994, 14.894], [4.973, 8.768, 14.343], [6.519, 5.036, 14.543], [3.14, 1.422, 17.414], [7.805, 7.805, 11.925], [9.913, 2.38, 14.134], [6.964, 2.303, 14.57], [3.786, 3.778, 16.409], [1.834, 4.017, 14.45], [7.698, 2.233, 11.238], [7.715, 8.636, 16.094]]}, "run_times": ["melt and quench of 2 cells with the learned potential PET-MAD, 64 runs (158 atoms): 2,617 to 5,335 s each on 4 vCPUs (AMD EPYC, Intel Xeon).", "r²SCAN relaxation, 125 runs (158 atoms): 124 to 1,173 s each on 16 vCPUs (AMD EPYC, Intel Xeon).", "HSE06 single point, 4 runs (158 atoms): 615 to 832 s each on 16 vCPUs (Intel Xeon)."]}